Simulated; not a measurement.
{"material": "amorphous Ba₀.₉Hf₀.₁O₁.₁ on Ge", "family": "amorphous insulators on silicon, germanium and other cubic channels", "design": {"channel": "Ge", "host": "Ba", "guest": "Hf", "share": 0.1, "nitrogen": 0}, "what": "one periodic stack of amorphous Ba₀.₉Hf₀.₁O₁.₁ and Ge(001), with two interfaces", "formula": "Ba47Hf5Ge88O73", "method": "A stack is periodic, with two abrupt interfaces on Ge(001), and has no native oxide, interlayer, hydrogen or fixed charge. The insulator has just enough extra anions to take the electrons of the faces' cut bonds. The insulator was melted and quenched between the faces by the learned potential PET-MAD, with every mass set to 25 u, under restraints that keep the channel whole, its back bonds free of anions, the anions apart and the film unpolarised. Then r²SCAN relaxed it for up to about eight steps at one k-point, with the channel's inner planes held, and lined up the two sides by the potentials at their atoms. The insulator's edges are medians over 6 cells of the glass alone, which PET-MAD quenched and r²SCAN relaxed. They are from PBE0 with 1/ε∞ of exact exchange, in one snapshot of PET-MAD's zero-point and 300 K vibrations. The channel's edges are HSE06's at r²SCAN's lattice, with the valence edge raised as spin–orbit coupling raises r²SCAN's. The code is our DFT code, but for the channel's lattice and spin–orbit shift and the glass's ε∞, which are VASP's.", "check_against_measurements": {"summary": "This method failed its check, against internal photoemission from one group on 12 channels and photoemission from seven groups on silicon. Between channels, a change in the insulator's conduction edge over the channel's valence edge was 0.68 eV off (root mean square), where 0.5 was allowed and predicting no change gives 0.70. A change of insulator was 0.69 eV off for electrons, against 0.64, and 0.87 for holes, against 0.92. Without silica, both were about twice as far off as predicting no change. Against internal photoemission, the conduction edges of insulators other than silica lay 0.5 eV too low on silicon, on average, and 0.5 eV too high on germanium. Barriers for holes were 0.7 eV too high on average, and Al₂O₃'s and HfO₂'s on silicon 0.9 to 2.3 eV too high. Nine of the alloy channels weren't compared, SiGe among them. The channel's gap, which the barrier for electrons subtracts, is unchecked, as are the density, the permittivity and the bonds.", "properties": {}}, "caveats": ["The potential feels no long-range field, and it sets where the ions near the interface end up, and so the interface's dipole. Melting eight pairs again in r²SCAN moved their mean barriers by up to 0.7 eV, and the standard errors leave that out.", "A stack has a gap if r²SCAN gives it over 0.3 eV at its one k-point. The others are averaged in, and the mean is unsound if they are the majority.", "By our own rule, a cell is partly crystallised if its cations' strongest Bragg peak is over half a perfect crystal's. Glassy ones have 0.15 to 0.4 of it, and some lie between.", "The hybrid's gaps of these glasses can miss those of real films by about 2 eV either way. Silica's is 9.9 eV against a measured 8.9 (Afanas'ev and Stesmans, 2000)."], "this_stack": {"electron_barrier_ev": 1.415, "hole_barrier_ev": 2.069, "r2scan_gap_at_one_k_point_ev": 0.816}, "mean_of_all_stacks": {"electron_barrier_ev": 1.924, "hole_barrier_ev": 1.56, "percent_with_a_gap": 90.0}, "partly_crystallised": false, "strongest_bragg_peak_of_the_cations": 0.191, "mean_atom_of_the_channel_faces": {"bonds_to_insulator_anions": 2.062, "bonds_to_insulator_cations": 0.0, "bonds_along_the_face": 0.0, "share_with_under_four_bonds": 0.0}, "largest_force_left_ev_angstrom": 0.041, "quench_ps": 13.8, "structure_from_learned_potential": {"lattice_angstrom": [[11.361, 0.0, 0.0], [0.0, 11.361, 0.0], [0.0, 0.0, 39.102]], "sites_fractional": [["Ge", 0.0297, 0.0233, 0.3653], ["Ge", 0.2413, 0.2645, 0.3697], ["Ge", 0.9886, 0.4853, 0.3592], ["Ge", 0.2727, 0.7735, 0.3672], ["Ge", 0.4913, 0.9906, 0.3703], ["Ge", 0.7744, 0.2553, 0.36], ["Ge", 0.4666, 0.4829, 0.3661], ["Ge", 0.7616, 0.7767, 0.3618], ["Ge", 0.1317, 0.375, 0.326], ["Ge", 0.3756, 0.135, 0.3332], ["Ge", 0.1288, 0.8765, 0.3291], ["Ge", 0.3742, 0.63, 0.3289], ["Ge", 0.6207, 0.3754, 0.3298], ["Ge", 0.8864, 0.1173, 0.326], ["Ge", 0.6164, 0.8817, 0.3282], ["Ge", 0.8693, 0.628, 0.3265], ["Ge", 0.0028, 0.2512, 0.2904], ["Ge", 0.2556, 0.0044, 0.2933], ["Ge", 0.0027, 0.7514, 0.292], ["Ge", 0.2524, 0.5052, 0.2911], ["Ge", 0.5002, 0.2481, 0.2928], ["Ge", 0.749, 0.9993, 0.2914], ["Ge", 0.5001, 0.7505, 0.2914], ["Ge", 0.7457, 0.499, 0.2914], ["Ge", 0.125, 0.125, 0.2542], ["Ge", 0.375, 0.375, 0.2542], ["Ge", 0.125, 0.625, 0.2542], ["Ge", 0.375, 0.875, 0.2542], ["Ge", 0.625, 0.125, 0.2542], ["Ge", 0.875, 0.375, 0.2542], ["Ge", 0.625, 0.625, 0.2542], ["Ge", 0.875, 0.875, 0.2542], ["Ge", 0.0, 0.0, 0.2179], ["Ge", 0.25, 0.25, 0.2179], ["Ge", 0.0, 0.5, 0.2179], ["Ge", 0.25, 0.75, 0.2179], ["Ge", 0.5, 0.0, 0.2179], ["Ge", 0.75, 0.25, 0.2179], ["Ge", 0.5, 0.5, 0.2179], ["Ge", 0.75, 0.75, 0.2179], ["Ge", 0.125, 0.375, 0.1816], ["Ge", 0.375, 0.125, 0.1816], ["Ge", 0.125, 0.875, 0.1816], ["Ge", 0.375, 0.625, 0.1816], ["Ge", 0.625, 0.375, 0.1816], ["Ge", 0.875, 0.125, 0.1816], ["Ge", 0.625, 0.875, 0.1816], ["Ge", 0.875, 0.625, 0.1816], ["Ge", 0.0, 0.25, 0.1453], ["Ge", 0.25, 0.0, 0.1453], ["Ge", 0.0, 0.75, 0.1453], ["Ge", 0.25, 0.5, 0.1453], ["Ge", 0.5, 0.25, 0.1453], ["Ge", 0.75, 0.0, 0.1453], ["Ge", 0.5, 0.75, 0.1453], ["Ge", 0.75, 0.5, 0.1453], ["Ge", 0.125, 0.125, 0.109], ["Ge", 0.375, 0.375, 0.109], ["Ge", 0.125, 0.625, 0.109], ["Ge", 0.375, 0.875, 0.109], ["Ge", 0.625, 0.125, 0.109], ["Ge", 0.875, 0.375, 0.109], ["Ge", 0.625, 0.625, 0.109], ["Ge", 0.875, 0.875, 0.109], ["Ge", 0.0034, 0.9976, 0.0721], ["Ge", 0.2504, 0.2513, 0.0711], ["Ge", 0.0025, 0.498, 0.0727], ["Ge", 0.2497, 0.7522, 0.0731], ["Ge", 0.5026, 0.9992, 0.0724], ["Ge", 0.7479, 0.2518, 0.0724], ["Ge", 0.5014, 0.4999, 0.0722], ["Ge", 0.7544, 0.7472, 0.071], ["Ge", 0.1283, 0.3811, 0.0347], ["Ge", 0.3802, 0.1276, 0.0359], ["Ge", 0.13, 0.8762, 0.0354], ["Ge", 0.3755, 0.6276, 0.0382], ["Ge", 0.6303, 0.3837, 0.0349], ["Ge", 0.8776, 0.1248, 0.0382], ["Ge", 0.6323, 0.8774, 0.0356], ["Ge", 0.8845, 0.6215, 0.035], ["Ge", 0.9856, 0.2616, 0.0026], ["Ge", 0.2744, 0.9849, 0.9996], ["Ge", 0.0248, 0.7331, 0.9997], ["Ge", 0.2391, 0.528, 0.9997], ["Ge", 0.5194, 0.242, 0.0002], ["Ge", 0.7427, 0.0209, 0.9997], ["Ge", 0.4905, 0.7612, 0.0027], ["Ge", 0.7789, 0.4819, 0.9977], ["O", 0.3786, 0.8818, 0.3836], ["O", 0.2281, 0.7253, 0.4083], ["O", 0.1222, 0.6567, 0.8091], ["O", 0.9531, 0.0074, 0.687], ["O", 0.1051, 0.9135, 0.7617], ["Ba", 0.8252, 0.4904, 0.6796], ["Ba", 0.7945, 0.1843, 0.8263], ["Ba", 0.3155, 0.3728, 0.7272], ["O", 0.0625, 0.4552, 0.4809], ["O", 0.2323, 0.7167, 0.665], ["O", 0.389, 0.8768, 0.9883], ["O", 0.8029, 0.2031, 0.7563], ["Ba", 0.1438, 0.9016, 0.6947], ["Ba", 0.234, 0.2611, 0.9413], ["O", 0.4954, 0.8928, 0.8939], ["O", 0.885, 0.3675, 0.372], ["O", 0.6939, 0.5338, 0.6325], ["Ba", 0.1205, 0.7426, 0.5949], ["O", 0.8065, 0.819, 0.7919], ["O", 0.8072, 0.1362, 0.4793], ["O", 0.7754, 0.418, 0.461], ["O", 0.9613, 0.7921, 0.9638], ["Ba", 0.791, 0.9848, 0.4266], ["O", 0.6387, 0.1399, 0.9914], ["Ba", 0.6852, 0.8679, 0.8473], ["O", 0.2678, 0.1405, 0.8198], ["O", 0.2807, 0.5816, 0.4946], ["O", 0.0261, 0.6322, 0.5403], ["Hf", 0.1903, 0.0616, 0.7763], ["O", 0.8742, 0.3608, 0.9854], ["Ba", 0.8103, 0.6125, 0.4956], ["Ba", 0.4331, 0.6089, 0.6703], ["Ba", 0.0257, 0.8513, 0.8337], ["O", 0.4697, 0.7444, 0.8159], ["Ba", 0.6211, 0.45, 0.7628], ["O", 0.0667, 0.9457, 0.5543], ["O", 0.0151, 0.7154, 0.7017], ["Ba", 0.7016, 0.1699, 0.6992], ["Ba", 0.2832, 0.7341, 0.7692], ["O", 0.6733, 0.9523, 0.722], ["Ba", 0.7353, 0.5109, 0.4056], ["O", 0.0033, 0.1538, 0.8836], ["Ba", 0.8968, 0.3204, 0.5216], ["Hf", 0.1185, 0.2048, 0.8484], ["Ba", 0.9562, 0.0467, 0.6096], ["O", 0.7252, 0.3097, 0.8753], ["Ba", 0.9985, 0.7603, 0.4153], ["O", 0.4763, 0.4645, 0.8219], ["O", 0.1878, 0.8763, 0.8804], ["Ba", 0.4621, 0.2592, 0.8478], ["Ba", 0.2485, 0.0513, 0.4287], ["O", 0.3835, 0.5979, 0.8845], ["Ba", 0.5267, 0.0809, 0.7619], ["O", 0.1318, 0.1774, 0.6248], ["Ba", 0.6157, 0.7701, 0.754], ["Ba", 0.5122, 0.017, 0.942], ["O", 0.0524, 0.3531, 0.8324], ["Ba", 0.9319, 0.6456, 0.7631], ["O", 0.2545, 0.03, 0.9572], ["O", 0.7618, 0.987, 0.9563], ["O", 0.1766, 0.1777, 0.7397], ["O", 0.5911, 0.091, 0.8244], ["Ba", 0.9728, 0.3038, 0.4348], ["Ba", 0.6428, 0.2476, 0.4572], ["O", 0.7259, 0.7382, 0.4056], ["O", 0.7322, 0.6149, 0.7274], ["Ba", 0.1843, 0.3931, 0.6084], ["Ba", 0.3686, 0.9369, 0.8432], ["O", 0.0625, 0.4701, 0.7176], ["Ba", 0.0303, 0.9649, 0.9221], ["O", 0.0138, 0.5291, 0.4021], ["O", 0.5113, 0.5457, 0.4057], ["O", 0.5488, 0.0088, 0.412], ["O", 0.8291, 0.2766, 0.6571], ["Hf", 0.1182, 0.5838, 0.6793], ["Ba", 0.3124, 0.7693, 0.9233], ["O", 0.8376, 0.161, 0.5658], ["O", 0.5201, 0.2792, 0.7311], ["Ba", 0.4579, 0.5936, 0.5307], ["O", 0.0204, 0.0056, 0.4107], ["Ba", 0.2053, 0.5093, 0.8475], ["O", 0.7491, 0.2131, 0.4027], ["O", 0.474, 0.2635, 0.9574], ["O", 0.1432, 0.6417, 0.9832], ["O", 0.3399, 0.9641, 0.7718], ["Ba", 0.1868, 0.1259, 0.5427], ["Ba", 0.5174, 0.4968, 0.9361], ["Ba", 0.8318, 0.8208, 0.6752], ["O", 0.8198, 0.4584, 0.7954], ["O", 0.915, 0.8167, 0.6175], ["O", 0.8733, 0.879, 0.3711], ["O", 0.1239, 0.3546, 0.5458], ["Ba", 0.1202, 0.8269, 0.501], ["O", 0.594, 0.6927, 0.4917], ["Ba", 0.8851, 0.9909, 0.7534], ["O", 0.6508, 0.6305, 0.87], ["Ba", 0.2337, 0.5015, 0.4335], ["Ba", 0.842, 0.6178, 0.5921], ["O", 0.2486, 0.2821, 0.8775], ["Ba", 0.8269, 0.4941, 0.8551], ["Ba", 0.846, 0.9841, 0.524], ["O", 0.3585, 0.3844, 0.3816], ["O", 0.262, 0.4681, 0.6707], ["O", 0.0265, 0.5445, 0.6383], ["Ba", 0.5143, 0.7526, 0.4352], ["O", 0.2558, 0.5676, 0.567], ["O", 0.0407, 0.1029, 0.8075], ["Ba", 0.7603, 0.7569, 0.9333], ["O", 0.7647, 0.462, 0.5506], ["O", 0.1568, 0.1181, 0.3647], ["Ba", 0.8284, 0.227, 0.9262], ["O", 0.305, 0.4744, 0.9629], ["Ba", 0.0401, 0.2249, 0.6793], ["Ba", 0.9835, 0.3307, 0.7685], ["Hf", 0.1467, 0.5157, 0.5246], ["O", 0.9187, 0.826, 0.4748], ["O", 0.2112, 0.0258, 0.4892], ["O", 0.1962, 0.2733, 0.4138], ["O", 0.4154, 0.5935, 0.7324], ["O", 0.0288, 0.1953, 0.9645], ["O", 0.8683, 0.8558, 0.8827], ["Ba", 0.7154, 0.32, 0.6007], ["O", 0.5315, 0.7107, 0.9623], ["Hf", 0.499, 0.6129, 0.8474], ["O", 0.7327, 0.5279, 0.9576]]}, "structure_after_r2scan": {"lattice_angstrom": [[11.361, 0.0, 0.0], [0.0, 11.361, 0.0], [0.0, 0.0, 39.102]], "sites_fractional": [["Ge", 0.0254, 0.0219, 0.3632], ["Ge", 0.2355, 0.2614, 0.3678], ["Ge", 0.9822, 0.4849, 0.3579], ["Ge", 0.2676, 0.7708, 0.3646], ["Ge", 0.4853, 0.9872, 0.3678], ["Ge", 0.768, 0.2577, 0.3586], ["Ge", 0.4618, 0.481, 0.3644], ["Ge", 0.7597, 0.7776, 0.3597], ["Ge", 0.1269, 0.3754, 0.3255], ["Ge", 0.3719, 0.1345, 0.333], ["Ge", 0.1251, 0.8761, 0.3278], ["Ge", 0.3725, 0.6286, 0.3274], ["Ge", 0.6159, 0.3748, 0.3285], ["Ge", 0.8812, 0.1195, 0.3256], ["Ge", 0.6143, 0.8811, 0.3265], ["Ge", 0.8664, 0.6278, 0.3253], ["Ge", 0.0005, 0.2505, 0.2898], ["Ge", 0.255, 0.0035, 0.2927], ["Ge", 0.001, 0.7502, 0.291], ["Ge", 0.25, 0.503, 0.2903], ["Ge", 0.4972, 0.2457, 0.2918], ["Ge", 0.7487, 0.9993, 0.2906], ["Ge", 0.4989, 0.749, 0.2902], ["Ge", 0.7439, 0.4974, 0.2906], ["Ge", 0.125, 0.125, 0.2542], ["Ge", 0.375, 0.375, 0.2542], ["Ge", 0.125, 0.625, 0.2542], ["Ge", 0.375, 0.875, 0.2542], ["Ge", 0.625, 0.125, 0.2542], ["Ge", 0.875, 0.375, 0.2542], ["Ge", 0.625, 0.625, 0.2542], ["Ge", 0.875, 0.875, 0.2542], ["Ge", 0.0, 0.0, 0.2179], ["Ge", 0.25, 0.25, 0.2179], ["Ge", 0.0, 0.5, 0.2179], ["Ge", 0.25, 0.75, 0.2179], ["Ge", 0.5, 0.0, 0.2179], ["Ge", 0.75, 0.25, 0.2179], ["Ge", 0.5, 0.5, 0.2179], ["Ge", 0.75, 0.75, 0.2179], ["Ge", 0.125, 0.375, 0.1816], ["Ge", 0.375, 0.125, 0.1816], ["Ge", 0.125, 0.875, 0.1816], ["Ge", 0.375, 0.625, 0.1816], ["Ge", 0.625, 0.375, 0.1816], ["Ge", 0.875, 0.125, 0.1816], ["Ge", 0.625, 0.875, 0.1816], ["Ge", 0.875, 0.625, 0.1816], ["Ge", 0.0, 0.25, 0.1453], ["Ge", 0.25, 0.0, 0.1453], ["Ge", 0.0, 0.75, 0.1453], ["Ge", 0.25, 0.5, 0.1453], ["Ge", 0.5, 0.25, 0.1453], ["Ge", 0.75, 0.0, 0.1453], ["Ge", 0.5, 0.75, 0.1453], ["Ge", 0.75, 0.5, 0.1453], ["Ge", 0.125, 0.125, 0.109], ["Ge", 0.375, 0.375, 0.109], ["Ge", 0.125, 0.625, 0.109], ["Ge", 0.375, 0.875, 0.109], ["Ge", 0.625, 0.125, 0.109], ["Ge", 0.875, 0.375, 0.109], ["Ge", 0.625, 0.625, 0.109], ["Ge", 0.875, 0.875, 0.109], ["Ge", 0.0019, 0.9979, 0.0725], ["Ge", 0.2513, 0.2502, 0.0711], ["Ge", 0.002, 0.4973, 0.0726], ["Ge", 0.2491, 0.7521, 0.0731], ["Ge", 0.5022, 0.9987, 0.0724], ["Ge", 0.7473, 0.2508, 0.0723], ["Ge", 0.501, 0.4993, 0.0724], ["Ge", 0.7535, 0.7475, 0.0711], ["Ge", 0.1268, 0.3778, 0.0343], ["Ge", 0.379, 0.1237, 0.0351], ["Ge", 0.125, 0.8737, 0.0353], ["Ge", 0.3731, 0.6244, 0.038], ["Ge", 0.6274, 0.3807, 0.0345], ["Ge", 0.8757, 0.1235, 0.0377], ["Ge", 0.629, 0.876, 0.035], ["Ge", 0.8813, 0.6194, 0.0348], ["Ge", 0.9825, 0.2598, 0.0016], ["Ge", 0.2697, 0.9798, 0.9995], ["Ge", 0.0224, 0.729, 0.9993], ["Ge", 0.2365, 0.5253, 0.9991], ["Ge", 0.5196, 0.2373, 0.999], ["Ge", 0.7398, 0.0207, 0.9991], ["Ge", 0.4857, 0.7587, 0.0024], ["Ge", 0.7763, 0.4782, 0.9972], ["O", 0.3716, 0.8804, 0.3805], ["O", 0.2224, 0.7212, 0.4052], ["O", 0.1004, 0.6416, 0.8114], ["O", 0.9368, 0.9943, 0.6872], ["O", 0.0792, 0.9016, 0.7651], ["Ba", 0.8012, 0.4722, 0.6804], ["Ba", 0.7825, 0.1741, 0.8277], ["Ba", 0.2955, 0.3633, 0.7271], ["O", 0.0456, 0.449, 0.4784], ["O", 0.2021, 0.7064, 0.6613], ["O", 0.3778, 0.8672, 0.9876], ["O", 0.7771, 0.2022, 0.7552], ["Ba", 0.1257, 0.8862, 0.6977], ["Ba", 0.2302, 0.2576, 0.9426], ["O", 0.4798, 0.8936, 0.8945], ["O", 0.88, 0.3672, 0.3704], ["O", 0.6674, 0.5179, 0.6325], ["Ba", 0.0892, 0.7287, 0.5966], ["O", 0.7841, 0.8114, 0.792], ["O", 0.7935, 0.1354, 0.4773], ["O", 0.7626, 0.4154, 0.4598], ["O", 0.9598, 0.7829, 0.9625], ["Ba", 0.7857, 0.9859, 0.4251], ["O", 0.6425, 0.1427, 0.9877], ["Ba", 0.6668, 0.8576, 0.8486], ["O", 0.2387, 0.1183, 0.8221], ["O", 0.2615, 0.5714, 0.4933], ["O", 0.9999, 0.622, 0.5379], ["Hf", 0.166, 0.0508, 0.7773], ["O", 0.8721, 0.3593, 0.9844], ["Ba", 0.7931, 0.6096, 0.4953], ["Ba", 0.4044, 0.6022, 0.67], ["Ba", 0.0083, 0.8394, 0.8357], ["O", 0.4562, 0.7299, 0.8166], ["Ba", 0.6143, 0.4247, 0.7634], ["O", 0.0263, 0.9488, 0.5522], ["O", 0.9983, 0.702, 0.7038], ["Ba", 0.6784, 0.1557, 0.6985], ["Ba", 0.2625, 0.7227, 0.7722], ["O", 0.6542, 0.9391, 0.7214], ["Ba", 0.7312, 0.511, 0.4045], ["O", 0.9765, 0.1387, 0.882], ["Ba", 0.8693, 0.3139, 0.5222], ["Hf", 0.097, 0.1959, 0.8492], ["Ba", 0.9211, 0.0397, 0.6098], ["O", 0.6958, 0.2946, 0.8772], ["Ba", 0.9931, 0.7597, 0.4143], ["O", 0.4879, 0.4463, 0.8224], ["O", 0.1734, 0.8569, 0.8819], ["Ba", 0.4686, 0.2514, 0.8552], ["Ba", 0.238, 0.0476, 0.4288], ["O", 0.3736, 0.5783, 0.8841], ["Ba", 0.5048, 0.0719, 0.7632], ["O", 0.1055, 0.1687, 0.6195], ["Ba", 0.5951, 0.7558, 0.7547], ["Ba", 0.5028, 0.006, 0.9438], ["O", 0.0301, 0.3456, 0.8341], ["Ba", 0.9107, 0.6373, 0.765], ["O", 0.2461, 0.0241, 0.9572], ["O", 0.7643, 0.9825, 0.9562], ["O", 0.153, 0.1641, 0.7396], ["O", 0.5751, 0.0847, 0.8253], ["Ba", 0.9623, 0.2998, 0.4352], ["Ba", 0.6285, 0.248, 0.455], ["O", 0.7188, 0.7368, 0.4025], ["O", 0.7143, 0.6019, 0.7279], ["Ba", 0.1544, 0.3868, 0.6074], ["Ba", 0.3499, 0.927, 0.8443], ["O", 0.0303, 0.4489, 0.7137], ["Ba", 0.0222, 0.9608, 0.9237], ["O", 0.0077, 0.5295, 0.4003], ["O", 0.5084, 0.5422, 0.4037], ["O", 0.5429, 0.0059, 0.4092], ["O", 0.8063, 0.2582, 0.6545], ["Hf", 0.0928, 0.5714, 0.679], ["Ba", 0.3015, 0.7536, 0.9245], ["O", 0.7986, 0.1534, 0.5644], ["O", 0.4959, 0.2645, 0.7288], ["Ba", 0.4358, 0.5901, 0.5292], ["O", 0.0153, 0.007, 0.4085], ["Ba", 0.1738, 0.503, 0.8551], ["O", 0.7398, 0.2149, 0.4008], ["O", 0.4695, 0.2608, 0.9569], ["O", 0.1408, 0.6388, 0.9826], ["O", 0.3169, 0.9542, 0.7712], ["Ba", 0.1598, 0.1207, 0.5452], ["Ba", 0.5147, 0.4915, 0.9362], ["Ba", 0.8119, 0.8081, 0.6772], ["O", 0.8047, 0.4492, 0.7968], ["O", 0.8805, 0.8089, 0.6167], ["O", 0.8718, 0.879, 0.3691], ["O", 0.098, 0.3464, 0.5439], ["Ba", 0.0963, 0.8255, 0.5028], ["O", 0.5752, 0.6913, 0.4903], ["Ba", 0.8623, 0.9847, 0.7544], ["O", 0.6366, 0.6222, 0.8714], ["Ba", 0.2213, 0.4985, 0.4318], ["Ba", 0.8057, 0.6103, 0.5922], ["O", 0.2242, 0.2744, 0.8787], ["Ba", 0.8072, 0.4802, 0.8565], ["Ba", 0.8157, 0.98, 0.5231], ["O", 0.3496, 0.3855, 0.3787], ["O", 0.2357, 0.4579, 0.6696], ["O", 0.9983, 0.5406, 0.6377], ["Ba", 0.5057, 0.7512, 0.4326], ["O", 0.2309, 0.5589, 0.5654], ["O", 0.013, 0.1053, 0.8057], ["Ba", 0.7557, 0.7497, 0.9345], ["O", 0.731, 0.4564, 0.5496], ["O", 0.1551, 0.1139, 0.3612], ["Ba", 0.8114, 0.2162, 0.9281], ["O", 0.2995, 0.4749, 0.9615], ["Ba", 0.0209, 0.2105, 0.6785], ["Ba", 0.9668, 0.3203, 0.769], ["Hf", 0.1242, 0.5077, 0.5229], ["O", 0.9016, 0.8227, 0.4718], ["O", 0.2036, 0.0172, 0.4895], ["O", 0.1904, 0.2685, 0.4118], ["O", 0.3797, 0.5877, 0.7315], ["O", 0.0226, 0.1938, 0.9631], ["O", 0.8534, 0.8421, 0.8828], ["Ba", 0.6839, 0.3121, 0.6007], ["O", 0.5269, 0.7096, 0.9618], ["Hf", 0.489, 0.5964, 0.8473], ["O", 0.7296, 0.5225, 0.957]]}, "definitions": "The barrier for holes is the channel's valence edge less the insulator's, and that for electrons is the insulator's conduction edge less the channel's. By our own rule, the glass's valence edge passes over one filled level for every 20 anions, which in oxides usually puts it 0.2 to 0.7 eV under the highest, and with nitrogen can put it further. Its conduction edge passes over up to as many empty levels that are spread over fewer than ten atoms.", "run_times": ["r²SCAN and HSE06 on the channel's crystal in our DFT code (8 atoms): 44 s on 16 vCPUs (Intel Xeon).", "melt, quench and vibrations of the glass with PET-MAD, 6 runs (90 atoms): 1,474 to 1,768 s each on 4 vCPUs (AMD EPYC).", "r²SCAN relaxation of the glass in our DFT code, 6 runs (90 atoms): 145 to 684 s each on 16 vCPUs (AMD EPYC).", "levels of the glass in our DFT code, once with HSE06 and twice with dielectric-dependent PBE0, 6 runs (90 atoms): 370 to 619 s each on 16 vCPUs (AMD EPYC, Intel Xeon).", "melt and quench of the insulator on the channel with PET-MAD, 10 runs (213 atoms): 721 to 1,170 s each on 16 vCPUs (AMD EPYC).", "r²SCAN relaxation of the stack in our DFT code, 10 runs (213 atoms): 396 to 1,204 s each on 16 vCPUs (AMD EPYC, Intel Xeon)."]}